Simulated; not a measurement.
{"formula": "Tl2Ba2CaCu2O8", "space_group": "I4/mmm", "property": "relaxed structure and ground state", "method": {"name": "r²SCAN+D4", "program": "dft", "in_general": "The crystal is relaxed with density functional theory in a plane-wave PAW code, using r²SCAN+D4, with spin. That is r²SCAN, a meta-GGA functional, with the D4 correction for dispersion forces. DFT starts from a learned potential's guess (PET-MAD or PET-OMat) where that lies near the starting structure, and from the starting structure too where the guess goes far. A few collinear magnetic orders are tried wherever a moment survives, and the relaxation keeps the starting symmetry unless such an order lowers it. All this is at 0 K, for perfectly ordered crystals, without zero-point energy, spin–orbit coupling or a Hubbard U. D4 adds an attraction between pairs of atoms, whose strength goes by their elements, their numbers of neighbours and their estimated charges, and a term for triples. For many elements the pairs' strength can change abruptly with the number of neighbours, which put steps of up to 40 meV per atom in the energies of their measured crystals as we scaled the cells. Such steps turned up with Be, Na, Mg, K, Ca, Cr, Mn, Fe, Co, Ni, Rb, Sr, Tc, Ru, Pd, In, Sn, Cs, Ba, Eu, Re, Os, Tl and Pb, though seldom with some of them. Smaller ones, of up to about 7 meV per atom, also turned up with some of the other elements, most often Mo and W.", "caveats": ["r²SCAN binds monovalent Cu in oxides too weakly against divalent Cu and the metal, by about 0.1 eV for each Cu atom in our test against measurement. So it makes Cu₂O unstable against CuO and Cu, though the real one is stable.", "The ground state's runs didn't search the filling of the open d or f shell, so a state of lower energy, perhaps with a gap, may have been missed."]}, "notes": ["r²SCAN binds monovalent Cu in oxides too weakly against divalent Cu and the metal, by about 0.1 eV for each Cu atom in our test against measurement. So it makes Cu₂O unstable against CuO and Cu, though the real one is stable.", "The dispersion term of r²SCAN+D4 can change abruptly with an atom's number of neighbours. As we scaled measured crystals' cells, this put steps of up to 25 meV per atom in the energies of some with Ca, and of up to 10 meV per atom in the energies of some with Ba, and of up to 13 meV per atom in the energies of some with Tl. We didn't check this crystal or its elements' references for such a step. One could make its cell and energy wrong."], "structure": {"cell": {"a": 3.835, "c": 29.871}, "sites": [["Tl", "4e", 0, 0, 0.2879], ["Ba", "4e", 0, 0, 0.1167], ["Ca", "2a", 0, 0, 0], ["Cu", "4e", 0, 0, 0.4497], ["O", "4e", 0, 0, 0.2194], ["O", "4e", 0, 0, 0.3548], ["O", "8g", 0, 0.5, 0.0518]], "relaxed_in": "r²SCAN+D4", "starting_structure": "a calculated one from the Materials Project", "before_relaxation": {"space_group": "I4/mmm", "cell": {"a": 3.889, "c": 30.404}, "sites": [["Tl", "4e", 0, 0, 0.2877], ["Ba", "4e", 0, 0, 0.1172], ["Ca", "2a", 0, 0, 0], ["Cu", "4e", 0, 0, 0.4494], ["O", "4e", 0, 0, 0.2193], ["O", "4e", 0, 0, 0.3544], ["O", "8g", 0, 0.5, 0.0521]]}}, "values": {"volume_Å3_per_atom": 14.65, "density_g_per_cm3": 7.4, "formation_energy_eV_per_atom": -1.742, "band_gap_eV": 0.0, "magnetic_order": "antiferromagnetic", "net_spin_moment_μB_per_formula_unit": 0.0, "largest_atomic_spin_moment_μB": 0.43}, "notes_on_the_results": {"notes": ["Relaxed Tl₂Ba₂CaCu₂O₈: space group I4/mmm, 15 atoms in the primitive cell, 14.65 Å³ per atom, 7.40 g/cm³", "Neighbours: Tl has 6 O (1 at 2.00, 1 at 2.05 and 4 at 2.72 Å, the nearest two 180° apart). Ba has 9 O (4 at 2.73, 4 at 2.84 and 1 at 3.07 Å). Ca has 8 O at 2.46 Å [CaO₈ cube]. Cu has 5 O (4 at 1.92 and 1 at 2.83 Å) [CuO₄ square]. O1 has 5 Tl (1 at 2.05 and 4 at 2.72 Å) and 1 Ba at 3.07 Å. O2 has 1 Tl at 2.00 Å, 1 Cu at 2.83 Å and 4 Ba at 2.84 Å. O3 has 2 Cu at 1.92 Å (177° apart), 2 Ca at 2.46 Å and 2 Ba at 2.73 Å. The shortest Cu–Cu distance is 3.01 Å, Ca–Cu 3.10 Å, Ba–Cu 3.36 Å, Ba–Ca 3.49 Å, Tl–Tl 3.53 Å, Ba–Ba 3.84 Å, Ca–Ca 3.84 Å and Tl–Ba 3.93 Å.", "Formation energy: −1.742 eV per atom, from hcp Tl (space group P6_3/mmc), bcc Ba (space group Im-3m), fcc Ca (space group Fm-3m), fcc Cu (space group Fm-3m) and O₂ molecules.", "Magnetism: antiferromagnetic, with no net moment. Spins are opposed in all of the Cu–Cu pairs at 3.01 Å and in all at 3.84 Å. The pairs that O bridges at over 140° are Cu–O–Cu at 3.84 Å (177°), all opposed. The moments within atomic spheres, whose radii are about 0.4 of each atom's shortest bond and so grow with it, are Cu ±0.43 μB.", "This is the lowest state found from ten collinear starts. On the structure relaxed from parallel spins, rougher runs with fewer k-points give the states these energies in meV per Cu, by the share of Cu–Cu pairs that are opposed: this order (all at 3.00 Å, all at 3.83 Å and half at 12.25 Å), −48; none at 3.00 Å, all at 3.83 Å and half at 12.25 Å, −44; all at 3.00 Å, none at 3.83 Å and none at 12.25 Å (0.2 μB on Cu), −6.1; none at 3.00 Å, none at 3.83 Å and all at 12.25 Å (0.2 μB on Cu), −4.1; no moments, 0. With each relaxed and with the full k-points, this state lies 32 meV per Cu below the state without moments.", "Band gap (r²SCAN+D4): none, so it is a metal. The density of states at the Fermi level, averaged over about 0.1 eV, is 0.10 per eV per atom."]}, "run_times": {"this_calculation": ["r²SCAN+D4 single point, 8 runs (15 atoms): from 10 s (81 k-points, light settings) to 30 s (81 k-points, spin-polarised, light settings) on 4 vCPUs (Intel Xeon), summing to 2.5 min.", "r²SCAN+D4 single point, 7 runs (30 atoms, spin-polarised): from 8 s (64 k-points, light settings) to 2.3 min (196 k-points) on 16 vCPUs, summing to 3.5 min.", "r²SCAN+D4 relaxation, 5 runs (spin-polarised, 6 steps): from 16 s (15 atoms, 200 k-points) to 39 s (30 atoms, 196 k-points) on 16 vCPUs, summing to 1.9 min.", "r²SCAN+D4 single point (30 atoms, 196 k-points, spin-polarised): 3.6 min on 16 vCPUs (Intel Xeon).", "r²SCAN+D4 relaxation (30 atoms, 196 k-points, spin-polarised, 8 steps): 17 min on 32 vCPUs (Intel Xeon).", "r²SCAN+D4 single point with band energies (30 atoms, 196 k-points, bands at 123 k-points, spin-polarised): 3.4 min on 16 vCPUs (AMD EPYC).", "Together these used 12 vCPU-hours."]}}